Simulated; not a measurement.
{"material": "ZrGe₂ on InAs(110)", "family": "semiconductors under one contact", "design": {"semiconductor": "InAs", "face": "(110)", "contact": "ZrGe2"}, "name": "ZrGe₂ on InAs(110)", "semiconductor": "InAs", "semiconductor_face": "(110)", "contact": "ZrGe2", "contact_structure": "C49", "contact_space_group": "Cmcm", "spin": "none, so any magnetic order is left out", "terminating_element": null, "segregated_element": null, "method": "Periodic cells of alternating semiconductor and contact, each with two interfaces and its own orientation of the contact, which takes the strain. The learned potential PET-MAD chose each cell's endings and arrangement. Our DFT code then relaxed all but the semiconductor's middle in r²SCAN (PAW, 480 eV). A barrier joins r²SCAN's Fermi level to the bulk's HSE06 band edges through the electrostatic potential in that middle, with spin–orbit coupling in the valence edge. It and the interface energy are means of the cell's two interfaces. The interface energy is against the bulk semiconductor and the strained contact, whose strain energy is the learned potential's, at the chemical potentials given, which are in the middle of any range that is left free, and against the pure element for any added atoms. That with no reservoir has each cell at the potentials that favour it least, of those that the two crystals allow. A relaxation has settled once its forces are under 0.12 eV/Å and the next step promises under 0.03 eV, or once they are under 0.35 eV/Å and two steps have gained under 0.03 eV.", "check_against_measurements": {"summary": "The calculated electron barriers were compared with 84 published values, for cleanly laid metals and a few silicides on 16 semiconductors, and their difference between two semiconductors under one contact was 0.42 eV off (root mean square), or 0.38 eV without two partly finished cases. Diamond, SiC, GaN and ZnO were then set aside, as their barriers had been 0.6 to 1.2 eV off in separate checks of changing the contact, and on the other eleven it was 0.30 eV off, against 0.58 eV for predicting none, with barriers that were 0.16 eV too low on average, and nearly 0.4 eV on ZnS, ZnTe and CdTe. The difference between two contacts on one III–V crystal was worse than predicting none, and so was that between two nitrides or other such compounds on Si or Ge. On Ge, counting a later comparison, six of the seven contacts that were calculated under 0.35 eV measure 0.49 to 0.60. The ordered alloys, InAs, GaSb, AlSb, AlP, BP, BAs, BeTe, CdSe, the polar faces of CdS, compound contacts on any of these but Si and Ge, hole barriers, interface energies and the effect of changing the face are unchecked.", "properties": {"electron barrier": {"bar": "missed, with an error in a change of 0.42 eV, against a bar of 0.40 and 1.50 for predicting no change, once two partly finished cases are counted", "least_change_taken_as_resolved": "0.45 eV"}}, "failed": {"a barrier's change between two contacts on one III–V crystal": "an error in a change of 0.22 eV, against a bar of 0.40 and 0.17 for predicting no change", "a barrier's change between two nitrides or other such compounds on Si or Ge": "an error in a change of 0.36 eV, against a bar of 0.40 and 0.26 for predicting no change"}}, "notes": ["arsenic's chemical potential is against its layers as r²SCAN relaxed them, which lie much further apart than in grey arsenic", "every interface is clean and at 0 K; the search lets the outer 3 to 4 Å of each crystal mix, which for a reactive metal can take up most or all of the contact, as that may be only 11 Å thick", "the search is short and can miss the lowest arrangement, and the barriers have no image lowering or band bending", "the k-mesh is shifted to leave out the zone's centre, so states at a band's very edge aren't sampled; a negative barrier means that the Fermi level lies in the band, and its size is rough", "VASP supplied the band edges' small steps from the k-mesh to the true extrema, and the spin–orbit shift"], "caution": "Some of these results are doubtful; see the notes after them.", "electron_barrier_eV": -0.42, "hole_barrier_eV": 0.66, "hse06_band_gap_eV": 0.25, "interface_energy_J_per_m2": 0.18, "interface_energy_with_no_reservoir_J_per_m2": 0.97, "values_are": "means over the cells", "cells_without_a_result": 0, "barrier_standard_error_eV": 0.14, "barrier_standard_error_is": "from the 0.14 eV by which such a contact's cells usually scatter", "chemical_potentials_against_the_elements_eV": {"In": -0.39, "As": -0.39, "Zr": -0.94, "Ge": -0.47}, "cells": [{"contact_face": "(010)", "contact_strains_percent": [-1.8, -6.5], "area_angstrom2": 79.1, "formula": "As40Ge36In37Zr25", "electron_barrier_eV": -0.42, "hole_barrier_eV": 0.66, "interface_energy_J_per_m2": 0.18, "k_mesh": [4, 4, 1], "largest_force_eV_per_angstrom": 0.109, "relaxation_settled": true, "thickest_mixed_layer_angstrom": 1.9, "contact_atoms": 61, "contact_atoms_over_3.6_angstrom_from_the_semiconductors": 47, "structure_from_the_learned_potential": {"lattice_angstrom": [[4.319, 6.108, 0.0], [-8.638, 6.108, 0.0], [-4.543, 0.55, 41.137]], "species": ["Ge", "Ge", "Ge", "Ge", "Ge", "Ge", "Ge", "Ge", "Ge", "Ge", "Ge", "Ge", "Zr", "Zr", "Zr", "Zr", "Zr", "Zr", "As", "As", "As", "As", "As", "As", "Zr", "In", "In", "In", "In", "As", "In", "As", "In", "In", "As", "In", "As", "In", "As", "In", "As", "In", "As", "In", "As", "In", "As", "In", "As", "In", "As", "In", "As", "In", "As", "In", "As", "In", "As", "In", "As", "In", "As", "In", "As", "In", "As", "In", "As", "In", "As", "As", "As", "In", "As", "In", "In", "In", "In", "In", "As", "As", "As", "As", "As", "As", "In", "In", "In", "In", "In", "In", "As", "As", "As", "As", "Zr", "Zr", "Zr", "Zr", "Zr", "Zr", "Ge", "Ge", "Ge", "Ge", "Ge", "Ge", "Ge", "Ge", "Ge", "Ge", "Ge", "Ge", "Zr", "Zr", "Zr", "Zr", "Zr", "Zr", "Ge", "Ge", "Ge", "Ge", "Ge", "Ge", "Ge", "Ge", "Ge", "Ge", "Ge", "Ge", "Zr", "Zr", "Zr", "Zr", "Zr", "Zr"], "cartesian_positions_angstrom": [[1.485, 4.013, -15.145], [-3.555, 2.992, -15.14], [-0.671, 0.969, -15.142], [-1.395, 6.052, -15.132], [-6.436, 5.037, -15.123], [-4.278, 8.09, -15.118], [1.127, 6.56, -15.105], [-1.035, 3.509, -15.098], [-4.633, 10.639, -15.092], [-6.795, 7.585, -15.08], [-3.912, 5.539, -15.074], [-1.757, 8.594, -15.072], [0.057, 5.024, -12.922], [-2.113, 1.981, -12.919], [-7.901, 6.074, -12.899], [-4.968, 4.008, -12.891], [-2.839, 7.042, -12.882], [-5.738, 9.138, -12.884], [2.534, 5.599, -11.894], [-3.201, 9.634, -11.853], [-5.365, 6.569, -11.842], [-2.418, 4.498, -11.806], [-0.269, 7.503, -11.79], [0.338, 2.519, -11.728], [-1.728, 8.55, -10.019], [-4.352, 4.845, -9.953], [-6.3, 8.297, -9.893], [-4.746, 10.695, -9.842], [-0.99, 3.712, -9.462], [-2.223, 1.702, -7.777], [-0.009, 5.986, -7.697], [-2.136, 7.661, -7.551], [4.132, 6.131, -7.505], [-4.274, 6.108, -7.484], [-6.556, 7.474, -7.452], [-2.16, 9.162, -5.399], [-4.319, 4.581, -5.399], [-6.478, 9.162, -5.399], [-4.319, 10.689, -5.399], [-2.16, 3.054, -5.399], [0.0, 4.581, -5.399], [-4.319, 6.108, -3.239], [-2.16, 7.635, -3.239], [-8.638, 6.108, -3.239], [-6.478, 7.635, -3.239], [0.0, 6.108, -3.239], [-2.16, 1.527, -3.239], [-2.16, 9.162, -1.08], [-4.319, 4.581, -1.08], [-6.478, 9.162, -1.08], [-4.319, 10.689, -1.08], [-2.16, 3.054, -1.08], [0.0, 4.581, -1.08], [-4.319, 6.108, 1.08], [-2.16, 7.635, 1.08], [-8.638, 6.108, 1.08], [-6.478, 7.635, 1.08], [0.0, 6.108, 1.08], [-2.16, 1.527, 1.08], [-2.16, 9.162, 3.239], [-4.319, 4.581, 3.239], [-6.478, 9.162, 3.239], [-4.319, 10.689, 3.239], [-2.16, 3.054, 3.239], [0.0, 4.581, 3.239], [-4.319, 6.108, 5.399], [-2.16, 7.635, 5.399], [-8.638, 6.108, 5.399], [-6.478, 7.635, 5.399], [0.0, 6.108, 5.399], [-2.16, 1.527, 5.399], [-4.317, 4.511, 7.45], [-4.31, 10.679, 7.558], [2.143, 3.075, 7.556], [-0.041, 4.559, 7.564], [-2.17, 9.128, 7.593], [-2.166, 2.988, 7.604], [-4.299, 6.161, 9.442], [-8.596, 6.139, 9.66], [-0.087, 6.048, 9.726], [-6.448, 7.682, 9.768], [2.111, 7.516, 9.785], [-2.182, 7.656, 9.848], [-4.239, 4.472, 11.444], [-0.077, 4.385, 11.813], [-4.313, 10.796, 11.878], [-2.142, 9.284, 12.01], [-2.224, 2.835, 12.011], [-6.412, 9.151, 12.056], [-5.134, 6.338, 12.996], [-8.337, 6.056, 14.128], [-0.499, 5.155, 14.267], [-2.603, 2.005, 14.603], [-1.435, 10.169, 14.816], [-6.389, 9.256, 14.826], [-3.315, 7.074, 14.855], [-3.16, 4.503, 15.878], [-0.841, 7.711, 15.884], [-5.895, 6.668, 15.918], [-0.18, 2.483, 15.933], [-3.858, 9.552, 15.944], [2.035, 5.645, 15.96], [-1.973, 6.086, 18.02], [0.892, 4.069, 18.046], [-7.035, 5.078, 18.051], [-1.24, 1.005, 18.074], [-4.136, 3.042, 18.073], [-1.616, 3.556, 18.08], [0.542, 6.61, 18.099], [-4.86, 8.124, 18.113], [-7.379, 7.62, 18.125], [-4.504, 5.578, 18.119], [-2.335, 8.633, 18.123], [-5.218, 10.679, 18.134], [-0.546, 5.079, 20.315], [-2.7, 2.027, 20.327], [-3.412, 7.106, 20.327], [-5.581, 4.059, 20.326], [-6.302, 9.149, 20.34], [-8.453, 6.093, 20.341], [-3.06, 4.566, 21.181], [-0.897, 7.622, 21.18], [-5.936, 6.605, 21.185], [-3.78, 9.654, 21.183], [-0.182, 2.535, 21.176], [1.976, 5.589, 21.174], [-1.618, 3.545, 22.935], [0.542, 6.6, 22.934], [-4.5, 5.582, 22.937], [-2.34, 8.636, 22.935], [-7.383, 7.62, 22.938], [-5.223, 10.675, 22.936], [-4.138, 3.036, 23.796], [-1.978, 6.091, 23.795], [-7.022, 5.075, 23.8], [-4.863, 8.128, 23.799], [-1.262, 1.002, 23.81], [0.899, 4.055, 23.809]]}, "structure_relaxed_in_r2scan": {"lattice_angstrom": [[4.319, 6.108, 0.0], [-8.638, 6.108, 0.0], [-4.536, 0.547, 41.131]], "species": ["Ge", "Ge", "Ge", "Ge", "Ge", "Ge", "Ge", "Ge", "Ge", "Ge", "Ge", "Ge", "Zr", "Zr", "Zr", "Zr", "Zr", "Zr", "As", "As", "As", "As", "As", "As", "Zr", "In", "In", "In", "In", "As", "In", "As", "In", "In", "As", "In", "As", "In", "As", "In", "As", "In", "As", "In", "As", "In", "As", "In", "As", "In", "As", "In", "As", "In", "As", "In", "As", "In", "As", "In", "As", "In", "As", "In", "As", "In", "As", "In", "As", "In", "As", "As", "As", "In", "As", "In", "In", "In", "In", "In", "As", "As", "As", "As", "As", "As", "In", "In", "In", "In", "In", "In", "As", "As", "As", "As", "Zr", "Zr", "Zr", "Zr", "Zr", "Zr", "Ge", "Ge", "Ge", "Ge", "Ge", "Ge", "Ge", "Ge", "Ge", "Ge", "Ge", "Ge", "Zr", "Zr", "Zr", "Zr", "Zr", "Zr", "Ge", "Ge", "Ge", "Ge", "Ge", "Ge", "Ge", "Ge", "Ge", "Ge", "Ge", "Ge", "Zr", "Zr", "Zr", "Zr", "Zr", "Zr"], "cartesian_positions_angstrom": [[1.478, 4.028, -15.148], [-3.558, 3.002, -15.14], [-0.677, 0.981, -15.149], [-1.398, 6.063, -15.135], [-6.435, 5.048, -15.138], [-4.28, 8.097, -15.136], [1.126, 6.57, -15.096], [-1.04, 3.518, -15.095], [-4.638, 10.653, -15.114], [-6.801, 7.591, -15.105], [-3.91, 5.551, -15.083], [-1.765, 8.602, -15.088], [0.056, 5.053, -12.888], [-2.109, 1.986, -12.894], [-7.906, 6.093, -12.906], [-4.972, 4.02, -12.884], [-2.857, 7.049, -12.871], [-5.733, 9.144, -12.908], [2.553, 5.585, -11.906], [-3.195, 9.662, -11.947], [-5.412, 6.597, -11.828], [-2.435, 4.487, -11.782], [-0.284, 7.555, -11.83], [0.381, 2.538, -11.744], [-1.892, 8.434, -10.07], [-4.489, 4.785, -9.944], [-6.242, 8.324, -9.849], [-4.652, 10.696, -9.868], [-1.02, 3.701, -9.485], [-2.204, 1.697, -7.779], [-0.012, 5.965, -7.733], [-2.125, 7.643, -7.53], [4.166, 6.135, -7.526], [-4.246, 6.085, -7.52], [-6.527, 7.466, -7.42], [-2.16, 9.162, -5.399], [-4.319, 4.581, -5.399], [-6.478, 9.162, -5.399], [-4.319, 10.689, -5.399], [-2.16, 3.054, -5.399], [0.0, 4.581, -5.399], [-4.319, 6.108, -3.239], [-2.16, 7.635, -3.239], [-8.638, 6.108, -3.239], [-6.478, 7.635, -3.239], [0.0, 6.108, -3.239], [-2.16, 1.527, -3.239], [-2.16, 9.162, -1.08], [-4.319, 4.581, -1.08], [-6.478, 9.162, -1.08], [-4.319, 10.689, -1.08], [-2.16, 3.054, -1.08], [0.0, 4.581, -1.08], [-4.319, 6.108, 1.08], [-2.16, 7.635, 1.08], [-8.638, 6.108, 1.08], [-6.478, 7.635, 1.08], [0.0, 6.108, 1.08], [-2.16, 1.527, 1.08], [-2.16, 9.162, 3.239], [-4.319, 4.581, 3.239], [-6.478, 9.162, 3.239], [-4.319, 10.689, 3.239], [-2.16, 3.054, 3.239], [0.0, 4.581, 3.239], [-4.319, 6.108, 5.399], [-2.16, 7.635, 5.399], [-8.638, 6.108, 5.399], [-6.478, 7.635, 5.399], [0.0, 6.108, 5.399], [-2.16, 1.527, 5.399], [-4.327, 4.502, 7.451], [-4.309, 10.682, 7.554], [2.143, 3.071, 7.562], [-0.045, 4.558, 7.555], [-2.177, 9.111, 7.613], [-2.17, 2.98, 7.618], [-4.337, 6.11, 9.486], [-8.597, 6.144, 9.676], [-0.099, 6.015, 9.753], [-6.454, 7.698, 9.749], [2.091, 7.509, 9.774], [-2.207, 7.62, 9.835], [-4.281, 4.45, 11.516], [-0.072, 4.355, 11.837], [-4.306, 10.84, 11.906], [-2.185, 9.242, 12.032], [-2.242, 2.825, 12.034], [-6.369, 9.167, 12.076], [-5.229, 6.423, 12.962], [-8.303, 6.066, 14.196], [-0.523, 5.188, 14.291], [-2.575, 2.016, 14.64], [-1.383, 10.241, 14.903], [-6.386, 9.263, 14.836], [-3.292, 7.054, 14.839], [-3.124, 4.52, 15.889], [-0.829, 7.738, 15.868], [-5.872, 6.678, 15.932], [-0.166, 2.536, 15.934], [-3.817, 9.548, 15.923], [2.007, 5.624, 15.958], [-1.964, 6.102, 18.047], [0.895, 4.084, 18.08], [-7.02, 5.087, 18.07], [-1.241, 1.014, 18.074], [-4.127, 3.057, 18.092], [-1.612, 3.559, 18.114], [0.554, 6.621, 18.113], [-4.854, 8.139, 18.128], [-7.375, 7.638, 18.135], [-4.484, 5.591, 18.132], [-2.33, 8.64, 18.121], [-5.213, 10.684, 18.136], [-0.536, 5.088, 20.34], [-2.691, 2.035, 20.354], [-3.408, 7.121, 20.349], [-5.572, 4.068, 20.343], [-6.294, 9.16, 20.367], [-8.451, 6.103, 20.349], [-3.051, 4.576, 21.177], [-0.892, 7.631, 21.179], [-5.933, 6.61, 21.176], [-3.771, 9.666, 21.181], [-0.176, 2.542, 21.172], [1.984, 5.598, 21.171], [-1.614, 3.554, 22.932], [0.545, 6.61, 22.929], [-4.495, 5.593, 22.926], [-2.337, 8.646, 22.93], [-7.375, 7.629, 22.927], [-5.216, 10.682, 22.932], [-4.133, 3.047, 23.769], [-1.974, 6.101, 23.764], [-7.015, 5.083, 23.773], [-4.859, 8.137, 23.779], [-1.257, 1.011, 23.771], [0.904, 4.064, 23.776]]}}], "notes_on_the_results": {"notes": ["at electron barriers under 0.11 eV the Fermi level is inside r²SCAN's own conduction band, whose electrons may hold the barrier up", "in its cell the two crystals have mixed, so the interface isn't abrupt: the barrier there is that of the mixed layer found, and not of the contact's own crystal and face, and the interface energy includes the heat of that reaction, as far as this thin cell and short search let it go", "the search could add or remove atoms at the chemical potentials given, as if from a reservoir, and the interface energy includes what that gained; had the two crystals been their only source, with pure elements left over, the same cells would give 0.97 J/m², or less if those elements reacted in turn"]}, "run_times": ["structure search with the learned potential PET-MAD, 2 runs (138 to 141 atoms): 850 to 886 s each on 16 vCPUs (AMD EPYC).", "r²SCAN relaxation in our DFT code (138 atoms): 191 s on 16 vCPUs (Intel Xeon).", "r²SCAN single point in our DFT code (138 atoms): 384 s on 60 vCPUs (AMD EPYC)."]}